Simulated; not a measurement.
{"formula": "LaFe4Al8", "space_group": "I4/mmm", "property": "a calculation that gave no result", "of": {"calculation": "magnetocrystalline anisotropy", "settings": {"functional": "r2SCAN", "self-consistent": false}}, "method": {"name": "magnetocrystalline anisotropy, for the crystal as relaxed in r²SCAN", "program": "dft"}, "notes": ["The remaining notes are on the crystal's structure and ground state.", "r²SCAN can give a metal moments that are too large, or that the real one lacks, and can choose the wrong order."], "structure": {"cell": {"a": 8.9, "c": 5.014}, "sites": [["La", "2a", 0, 0, 0], ["Fe", "8f", 0.25, 0.25, 0.25], ["Al", "8i", 0.3468, 0, 0], ["Al", "8j", 0.2712, 0.5, 0]], "relaxed_in": "r²SCAN", "starting_structure": "a calculated one from the Materials Project"}, "ground_state": {"method": "r²SCAN", "program": "dft", "energy_above_hull_meV_per_atom": 0, "magnetic_order": "antiferromagnetic"}, "notes_on_the_results": {"notes": ["The anisotropy is not settled, since spin–orbit coupling cants the spins or mixes the levels too strongly for second variation to hold. Second variation gives K = 37.14 MJ/m³, which isn't given as a value. Spin–orbit coupling is added to the collinear state by second variation. In r²SCAN the spin moments within atomic spheres are Fe ±2.22; Al1 ±0.06 and 0.00; Al2 ±0.04 and 0.00 μB. The finest k-mesh has 864 points, with 215 empty bands and a smearing of 0.1 eV."]}, "run_times": {"this_calculation": ["r²SCAN single point with force-theorem magnetic anisotropy, 2 runs (26 atoms, 108 k-points, spin-polarised): 47 s and 8.6 min (864-point k-mesh for the non-self-consistent bands) on 16 vCPUs (AMD EPYC).", "pymatgen, Ewald sums of magnetic dipoles: 1 s on 4 vCPUs (AMD EPYC).", "Together these used 2.5 vCPU-hours."]}}